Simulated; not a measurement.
{"formula": "SrZnPF", "space_group": "P4/nmm", "property": "point defect", "of": {"defect": "Pr on Sr's site"}, "method": {"name": "r²SCAN supercell at one k-point, searched from several starting structures in PBEsol, corrected for its size, and set against HSE06's band edges, with the 4f electrons of Pr held in the core, as many as Pr³⁺ has", "program": "VASP 6.6.1, with our DFT code for the band edges and the permittivity, and pydefect 0.10.1 for the correction", "known_error": "This sort of defect wasn't checked systematically, but donors' levels deeper than 0.1 eV were 0.4 eV from measured ones on average, and anion vacancies' 0.6 eV; any level at which the 4f shell of Pr gains or loses an electron is missing, and so is any charge that needs one; formation energies were 0.5 eV off for Schottky and Frenkel pairs, nearly all in halides, and a like calculation of neutral oxygen vacancies was 0.8 eV off."}, "notes": ["Charges from +1 to −1 were calculated, in a supercell of 64 atoms whose images lie 11.4 Å apart. There, at one mean-value k-point, away from Γ, VASP relaxed seven defect structures with PBEsol, and then, with r²SCAN, the best at each charge that the defect held. A relaxation stops, often at its first step in the second functional, once it is predicted to gain under 4 meV more in the first or 8 meV in the second, and that gain is counted. One that runs out of steps may have up to 50 meV left. The size correction (after Kumagai and Oba) uses a static permittivity of 12.1 to 16.5 by axis.", "The competing phases have Pr only as trivalent, so a real phase with another valence could raise the defect's least cost.", "Only the nearest neighbours are listed, so longer bonds may be left out.", "The remaining notes are on the crystal's structure and ground state.", "The gap in r²SCAN is typically 20 to 30% too narrow, by our tests."], "caution": "Some of these results are doubtful; see the notes after them.", "values": {"host_band_gap_eV": 1.71, "stable_charges": [1, 0], "further_charges_may_be_stable": true, "transition_levels": [{"charges": "+1/0", "above_valence_band_eV": 1.7, "below_conduction_band_eV": 0.02, "kind": "shallow donor"}], "formation_energy_with_fermi_level_at_valence_band_top_eV": {"+1": -0.81, "0": 0.89}, "formation_energy_with_fermi_level_in_mid_gap_eV": 0.05, "growth_for_these_energies": {"favours_the_defect": "most", "chemical_potentials_from_elements_at_0_K_eV": {"Pr": -2.82, "Sr": -2.77}, "in_equilibrium_with": ["solid SrF₂ from the Materials Project", "solid PrP from the Materials Project", "solid PrZn₁₃ (structure by analogy)", "solid PrZn₃P₃ from the Materials Project"]}}, "structure": {"origin_choice": 2, "cell": {"a": 4.013, "c": 9.014}, "sites": [["Sr", "2c", 0.25, 0.25, 0.3412], ["Zn", "2a", 0.75, 0.25, 0], ["P", "2c", 0.25, 0.25, 0.8392], ["F", "2b", 0.75, 0.25, 0.5]], "relaxed_in": "r²SCAN", "starting_structure": "a measured one from the Crystallography Open Database"}, "ground_state": {"method": "r²SCAN", "program": "our DFT code", "energy_above_hull_meV_per_atom": 0, "magnetic_order": "none"}, "notes_on_the_results": {"notes": ["Aligned by the mean electrostatic potential, HSE06's valence-band top lies 0.29 eV below r²SCAN's, and its conduction-band bottom 0.23 eV above r²SCAN's, whose gap is 1.19 eV with the supercell's settings. Unless it is said below, a deep level stays put while those edges move, so its depth changes by that edge's shift.", "The level (+1/0) is shallow: no deeper state of its electron was found by a search that began in PBEsol, and a hydrogen-like model with a calculated band mass of 0.27 free-electron masses binds it by roughly 0.016 eV.", "At a charge of +1, it has 4 F at 2.42 Å and 4 P at 3.17 Å, where Sr had 4 F at 2.46 Å and 4 P at 3.27 Å.", "The 4f electrons of Pr are held in the core, so any band edge, level or trapping that they would bring is left out. At a charge of −1 the extra electrons spread widely from each of the search's usual starting structures that settled in PBEsol, whose conduction band lies too low. So two distorted starting structures were relaxed again at a k-point where that band lies 0.79 eV higher. None gave a settled structure with those electrons localised in the gap. A DX centre isn't ruled out.", "F₂ is taken as no richer than at 1000 K and 1 bar, and all else is at 0 K. With the Fermi level less than 0.81 eV above the valence-band top its energy is below zero, so it would form until it had pushed the Fermi level back."]}, "run_times": {"this_property": ["Our DFT code, r²SCAN single point (8 atoms, 64 k-points): 5 s on 4 vCPUs (AMD EPYC).", "Our DFT code, HSE06 single point (8 atoms, 147 k-points): 21 s on 16 vCPUs (AMD EPYC).", "Our DFT code, r²SCAN single point with band energies (8 atoms, 128 k-points, bands at 4 k-points): 7 s on 4 vCPUs (AMD EPYC).", "Our DFT code, r²SCAN DFPT Γ-point phonons, permittivity and Born charges with their ground state (8 atoms, 144 k-points, 1,152-point k-mesh for the density and further k-points of its own for the field's response): 47 s on 16 vCPUs (AMD EPYC).", "pydefect, finite-size charge corrections, 6 runs: 2 to 3 s each on 4 vCPUs (Intel Xeon), summing to 13 s.", "Its runs, timed or not, include those on the perfect crystal, and any on an element, but not those behind its hull of competing phases."]}}